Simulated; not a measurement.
{"step": "SiH2Cl2* → SiHCl2* + H*", "covered_by": "Si*, 18 in the cell, or 11.8 a nm²", "face": "TaSi₂(10-12)", "about": "Part of a network of reactions for the thermal atomic layer deposition of TaSi2 on itself. The slab was cut from the crystal at rev-vdW-DF2's lattice (a = 4.800, c = 6.586 Å), and is 7.6 Å thick, with its lowest 52% of atoms held and Si outermost. In rev-vdW-DF2 it had the lowest surface energy of 24 endings of 6 low-index faces that aren't polar, each in its smallest cell, at chemical potentials midway between those of the film's equilibria with its two neighbouring solids. In rev-vdW-DF2's tests of this slab with Cl, CO and an adatom, a finer k-mesh than the energies' moved an energy of adsorption by up to 0.009 eV (0.6%), a wider cell (where the site was the same) by 0.01 eV (0.7%), and more held layers by 0.06 eV (3.8%), where the percentages are of those energies' mean size.", "method": "Plane-wave PAW DFT in our DFT code. rev-vdW-DF2 made the structures and vibrations, from starts that learned potentials proposed, and r²SCAN+rVV10, optB88-vdW and RPBE are single points on those structures. optB88-vdW is close kin to rev-vdW-DF2, so their agreement shows little. RPBE has no dispersion, so it binds large fragments too weakly, to the slab and to each other. A star marks what is adsorbed. Energies are electronic, with no zero-point energy unless they say so. PET-MAD ran with D3 dispersion. The slab is Ta27Si60, with its lowest 45 atoms held, in a cell of 1.53 nm² by 27.5 Å, with a dipole correction. Its k-mesh is 2×2 shifted for structures and 3×3 shifted for energies, which are extrapolated from a Gaussian smearing of 0.2 eV. Each energy had a search for lower electronic states. rev-vdW-DF2's also tested for a magnet, and the other methods have spin only where it found one. In a bond or a structure the slab's atoms are marked (s) and the layer's (l), and z is from the slab's highest atom under the layer alone. Atoms count as bonded within 1.22 times the sum of their covalent radii plus 0.1 Å, and hollows of different stacking aren't told apart. Wavenumbers are with the slab held still, so by the reduced mass the stretch of a bond to one of its atoms is too low, by up to about half where that atom is much the lighter. The layer is held still too, so the stretch of a heavy atom's bond to one of its light atoms can be several times too low. The layer serves as the surface. Its atoms stay near their places in the lowest arrangement found in which all touch the slab, and none of the slab's moves by over about 1.8 Å. Each energy is taken against that layer alone. Whatever the equation names is added to the whole layer. Whether such a layer would form, or last at a process's temperature, isn't tested here. Each reactant and product is at its lowest found, in a cell of its own with the whole layer. But SiH2Cl2* was sought by landing the free molecule, so a lower form may lie behind a barrier. A path may pass through such a form, and the values still count from the given one.", "the_layer_alone_in_rev-vdW-DF2": {"copies_by_their_bonds": {"Si to 1 Si and 1 Ta": 5, "Si to 3 Si and 1 Ta": 4, "Si to 2 Si and 2 Ta": 4, "Si to 1 Si": 2, "Si to 4 Si and 2 Ta": 1, "Si to 1 Si and 2 Ta": 1, "no bond to the slab": 1}, "contacts_of_bonding_length_between_copies": {"Si–Si": 20}, "it_rebuilds_the_face": "It moves atoms of the slab by up to about 1.6 Å."}, "search": "The learned potential PET-MAD began 18 scans and 40 guesses with the bonds half made, and refined the lowest. DFT tried 3 of its lowest paths, and a lower one may exist. Moves between sites are taken to be faster than the step.", "known_errors": ["Against 15 barriers of small molecules on Ru, Rh, Ir and NiAl, derived from measurements (three are those of functionals that match molecular beams, one of them RPBE), the mean absolute error was 0.41 eV (46% of the mean size) in rev-vdW-DF2, 0.50 (55%) in r²SCAN+rVV10, 0.35 (39%) in optB88-vdW and 0.16 (18%) in RPBE. On average rev-vdW-DF2 put the 7 from the gas 0.56 eV (77%) too low, the 5 splittings on the surface 0.29 eV (31%) too low and the 3 recombinations 0.28 eV (22%) too high. In rev-vdW-DF2, 29 differences between them of over 0.2 eV (0.87 on average) were 58% off, and 86% had the right sign. So rev-vdW-DF2 missed our pass mark (0.2 eV and 25%, with differences under 50% off and 85% right in sign). RPBE met it. Trends between faces are barely tested. No measured case had a halogen, a precursor or a large ligand, or was on Mo or a silicide.", "That check is of clean faces. Among spectators only two values were checked, water's binding among O on Ru and CO's barrier to burning among O on Rh (with 0.44 of a layer, against the measured 0.5), and the mean absolute error was 0.18 eV (20% of the mean size) in rev-vdW-DF2, 0.33 (37%) in r²SCAN+rVV10, 0.18 (21%) in optB88-vdW and 0.27 (30%) in RPBE. These are too few for a pass.", "A lower arrangement may exist. A fragment that is no step's reactant has seldom had such a start.", "Of 161 random states and tops on covered faces, a search twice as long from another seed found one lower by over 0.1 eV for 29 (18%), by 1.12 eV at most, and only a higher one for 25. It found one for 1 of the 2 that had none.", "In 14 random cases with no spin in the narrower cells, VASP's r²SCAN+rVV10 gave the saddles' heights over their two ends within 0.008 eV of this program's on average (1.0% of their mean size), and 0.04 eV at worst."], "outcome": "The top is a saddle that was converged on DFT's forces, with a negative curvature along its mode. DFT relaxations from its two sides gave the structures before and after it. Those could stop at 0.05 eV/Å, so either may be a shelf and no true minimum.", "top_above_the_reactants_eV": {"covered": {"rev-vdW-DF2": 0.73, "r²SCAN+rVV10": 0.78, "optB88-vdW": 0.81, "RPBE": 0.84, "range": "0.11 eV, 14% of their mean size (0.08 eV without RPBE)"}, "clean": {"rev-vdW-DF2": 0.04, "r²SCAN+rVV10": 0.06, "optB88-vdW": 0.05, "RPBE": 0.06}}, "top_above_the_free_molecule_eV": {"covered": {"rev-vdW-DF2": 0.24, "r²SCAN+rVV10": 0.3, "optB88-vdW": 0.24, "RPBE": 1.14, "range": "0.90 eV, 187% of their mean size (0.06 eV without RPBE)", "signs": "agree"}, "clean": {"rev-vdW-DF2": -0.84, "r²SCAN+rVV10": -0.85, "optB88-vdW": -0.68, "RPBE": 0.08}}, "top_above_the_products_eV": {"covered": {"rev-vdW-DF2": 1.78, "r²SCAN+rVV10": 2.0, "optB88-vdW": 1.84, "RPBE": 2.08, "range": "0.30 eV, 16% of their mean size (0.22 eV without RPBE)"}}, "reaction_energy_eV": {"covered": {"rev-vdW-DF2": -1.05, "r²SCAN+rVV10": -1.21, "optB88-vdW": -1.03, "RPBE": -1.24, "range": "0.21 eV, 19% of their mean size (0.18 eV without RPBE)", "signs": "agree"}}, "rise_of_the_top_from_the_clean_face_eV": {"rev-vdW-DF2": 1.08, "r²SCAN+rVV10": 1.15, "optB88-vdW": 0.91, "RPBE": 1.05, "range": "0.24 eV, 23% of their mean size (0.24 eV without RPBE)", "signs": "agree"}, "rates": {"about": "By transition-state theory, at kT/h over the highest in free energy of the top and the two sides, with no tunnelling, diffusion or count of equivalent paths. Where two fragments meet, a constant is per site, and is to be multiplied by both coverages. The adsorbate's atoms vibrate harmonically on a rigid slab, with imaginary modes and those under 50 cm⁻¹ raised to that, which understates the entropy of what is loosely bound. They leave out the layer's own vibrations and the entropy of its arrangements.", "°C": [200, 300, 400], "forward": {"rev-vdW-DF2_zero_point_change_to_the_top_eV": -0.07, "rev-vdW-DF2_prefactor_over_the_top_at_300_°C_per_s": "1.6e+12", "log10_rate_constant_per_s": {"rev-vdW-DF2": [5.2, 6.4, 7.3], "r²SCAN+rVV10": [4.6, 5.9, 6.9], "optB88-vdW": [4.3, 5.7, 6.7], "RPBE": [4.0, 5.4, 6.5], "range": [1.2, 1.0, 0.8], "range_without_RPBE": [0.9, 0.7, 0.6]}}, "backward": {"rev-vdW-DF2_zero_point_change_to_the_top_eV": -0.05, "rev-vdW-DF2_prefactor_over_the_top_at_300_°C_per_s": "1.1e+13", "log10_rate_constant_per_s": {"rev-vdW-DF2": [-5.4, -2.2, 0.1], "r²SCAN+rVV10": [-7.7, -4.0, -1.5], "optB88-vdW": [-6.0, -2.7, -0.3], "RPBE": [-8.6, -4.8, -2.1], "range": [3.2, 2.6, 2.2], "range_without_RPBE": [2.3, 1.8, 1.6]}}, "from_the_gas": {"about": "Of an ideal gas that is trapped at every collision, and then either leaves or takes this step, on 15 sites a nm².", "collisions_per_site_and_s_at_10_Pa": [8000.0, 7300.0, 6700.0], "log10_chance_per_collision": {"rev-vdW-DF2": [-6.0, -5.5, -5.0], "r²SCAN+rVV10": [-6.6, -6.0, -5.5], "optB88-vdW": [-5.9, -5.4, -5.0], "RPBE": [-15.5, -13.3, -11.7], "range": [9.6, 7.9, 6.7], "range_without_RPBE": [0.7, 0.6, 0.5]}}}, "in_rev-vdW-DF2": {"apart": {"SiH2Cl2*": "no bond to the slab", "SiHCl2*": "Si to 1 Si", "H*": "H to 1 Si"}, "along_the_path": {"before": {"eV_against_the_top_on_the_structures_mesh": -0.67, "parting_Si2–H4_Å": 1.48, "bonded": "no bond to the slab"}, "top": {"eV_against_the_top_on_the_structures_mesh": 0.0, "parting_Si2–H4_Å": 1.58, "bonded": "H to 1 Si"}, "after": {"eV_against_the_top_on_the_structures_mesh": -1.04, "parting_Si2–H4_Å": 2.47, "bonded": "Si to 1 Si; H to 1 Si"}}, "at_the_top": {"bonds_to_the_slab_Å": {"H4–Si(l)": [1.88]}, "own_bonds_Å": {"Cl1–Si2": 2.07, "Si2–H3": 1.49, "Si2–H4": 1.58, "Si2–Cl5": 2.08}, "bader_charge_e": -0.22, "bader_charges_e": {"Cl1": -0.75, "Si2": 2.5, "H3": -0.61, "H4": -0.6, "Cl5": -0.74}, "work_function_eV": {"the_layer_alone": 4.92, "with_it": 4.97}, "wavenumbers_cm-1": "288i 36 48 50 56 111 183 435 481 520 585 761 890 1439 2138", "structure_Å": "Cl1 0.00 0.00 2.78; Si2 -1.87 -0.86 2.55; H3 -2.11 -1.73 3.74; H4 -1.61 -2.01 1.48; Cl5 -3.32 0.61 2.82; Si(l) -0.98 -3.07 0.07"}}, "notes": ["SiH2Cl2* is bound differently on the clean face (Si to 1 Si and 2 Ta; H to 1 Ta (×2)), so the two faces' values are of unlike states.", "SiH2Cl2* is taken as it lands from the gas, with no full bond from its Si to the slab. A form with one may be much lower, and may be the one in which it lands on another face.", "The two faces' tops are bound in unlike ways, so their difference includes a change of path.", "In RPBE the reactant lies above the free molecule at this structure, so barriers and rates from that state mean little there."], "doubts": ["Some of these results are doubtful; see the notes after them."], "notes_on_the_results": {"doubts": ["In rev-vdW-DF2 2 of 4 starts of SiH2Cl2* on the clean face didn't stay as they were. The lowest of those became SiHCl2* + H*, 0.06 eV above the given state, which may be short-lived."]}, "run_times": ["a search for a fragment's layers with the learned potential PET-MAD (120 atoms): 3,167 s on 16 vCPUs (AMD EPYC).", "anneals by molecular dynamics, and relaxations with a learned potential, and not DFT (105 atoms): 94 s on one shared H100.", "relaxations with a learned potential, and not DFT (105 atoms): 2 s on one shared H100.", "rev-vdW-DF2 relaxation of a slab in our DFT code, 5 runs (105 atoms): 73 to 184 s each on 16 vCPUs (AMD EPYC).", "rev-vdW-DF2 single point on a slab in our DFT code, with a search for lower electronic states, 4 runs (105 to 110 atoms): 32 to 478 s each on 16 vCPUs (AMD EPYC).", "a search for a fragment's poses with the learned potential PET-MAD (110 atoms): 663 s on 16 vCPUs (Intel Xeon).", "a search for a step's saddles with the learned potential PET-MAD (110 atoms): 1,709 s on 16 vCPUs (Intel Xeon).", "rev-vdW-DF2 search for a saddle and its ends in our DFT code, with the learned potential PET-MAD choosing the steps (110 atoms): 1,283 s on 16 vCPUs (AMD EPYC).", "r²SCAN+rVV10 single point on a slab in our DFT code, with a search for lower electronic states, 2 runs (105 to 110 atoms): 628 to 770 s each on 16 vCPUs (Intel Xeon).", "optB88-vdW single point on a slab in our DFT code, with a search for lower electronic states, 2 runs (105 to 110 atoms): 74 to 146 s each on 16 vCPUs (AMD EPYC, Intel Xeon).", "RPBE single point on a slab in our DFT code, with a search for lower electronic states, 2 runs (105 to 110 atoms): 60 to 79 s each on 16 vCPUs (AMD EPYC).", "rev-vdW-DF2 force constants of an adsorbate by finite differences in our DFT code (110 atoms): 1,801 s on 16 vCPUs (Intel Xeon)."]}